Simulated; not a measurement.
{"formula": "LaIn2Pb", "space_group": "P4/mmm", "property": "orbital make-up of the electronic states", "method": {"name": "r²SCAN, with Löwdin's projections of the states", "program": "our DFT code", "known_error": "In our tests on 61 crystals, our DFT code and VASP agreed within 0.05 eV on a centre and 1 point on a share nine times in ten, but another choice of orbitals often changes a share by 10 to 60% of itself, and typically moves a centre by 0.1 eV, or by 0.3 for an early metal's d and 0.7 for a metal's p."}, "notes": ["Our DFT code projects the states on free atoms' orbitals, made orthogonal by Löwdin's method, and our own script averages over energy, so counts and shares are approximate.", "A shell's centre is the mean energy of the middle 80% of its filled states, over all its element's atoms, and its marks are the means around their 10% and 90% points. Its count includes its share of the bonds, so a formally empty shell has one too.", "Energies are from the Fermi level, and states are counted down to −12 eV, or −17 for La 5d, In 5s, In 5p, Pb 6s and Pb 6p. A shell may have gaps between its marks, so its centre is a mean and needn't be a level. Weight in a distant band can pull a mark far out, and the centre too.", "Densities of states are of both spins, and are converged to about 5%, except beside narrow peaks and in dips. Those at the Fermi level are averaged over about 0.1 eV, so beside a steep edge they take in its tail.", "The rest of the states lies in shells that aren't named, such as most elements' outer s, or in no orbital, as between the atoms. Most metals' empty p shells aren't projected on, so their neighbours' counts and shares take in part of that weight.", "The d shell of La is wide enough to take in part of the neighbours' states, so its weight in the filled states and at the Fermi level can be too high.", "The f shell of La is empty in the free atom, so its count is mixed in from other states, and its weight in the filled states and at the Fermi level depends much on the projection.", "These states are calculated without spin–orbit coupling, which would split In 5p and Pb 6p."], "structure": {"cell": {"a": 4.76, "c": 4.966}, "sites": [["La", "1a", 0, 0, 0], ["In", "2e", 0, 0.5, 0.5], ["Pb", "1c", 0.5, 0.5, 0]], "relaxed_in": "r²SCAN", "starting_structure": "a calculated one from the Alexandria database"}, "values": {"filled_shells": {"La 5d": {"electrons_per_atom": 2.4, "centre_eV": -2.23, "lower_mark_eV": -6.6, "upper_mark_eV": -0.5}, "La 4f": {"electrons_per_atom": 0.2, "centre_eV": -1.15, "lower_mark_eV": -4.0, "upper_mark_eV": -0.1}, "In 5s": {"electrons_per_atom": 1.2, "centre_eV": -5.09, "lower_mark_eV": -7.3, "upper_mark_eV": -1.9}, "In 5p": {"electrons_per_atom": 1.8, "centre_eV": -2.51, "lower_mark_eV": -7.6, "upper_mark_eV": -0.5}, "Pb 6s": {"electrons_per_atom": 1.5, "centre_eV": -8.52, "lower_mark_eV": -9.6, "upper_mark_eV": -4.0}, "Pb 6p": {"electrons_per_atom": 2.3, "centre_eV": -2.43, "lower_mark_eV": -5.9, "upper_mark_eV": -0.7}}, "states_at_the_fermi_level_per_eV_per_atom": 0.52, "mean_states_per_eV_per_atom_in_ranges_from_the_fermi_level": {"−1.5 to 0 eV": 0.54, "−0.3 to 0 eV": 0.47, "0 to 0.3 eV": 0.53, "0 to 1.5 eV": 0.61}, "shares_at_the_fermi_level_percent": {"In 5p": 36, "La 5d": 27, "Pb 6p": 14, "In 5s": 8, "La 4f": 7, "Pb 6s": 3, "the rest": 3}, "states_at_the_fermi_level_per_eV_per_atom_of_its_element": {"La 5d": 0.57, "La 4f": 0.15, "In 5s": 0.088, "In 5p": 0.38, "Pb 6s": 0.067, "Pb 6p": 0.3}}, "ground_state": {"method": "r²SCAN", "program": "our DFT code", "energy_above_hull_meV_per_atom": 4, "magnetic_order": "none"}, "notes_on_the_results": {"notes": ["Within 1.5 eV of the Fermi level the density of states, per eV and atom and averaged over about 0.1 eV, is highest (0.95) at the upper end of that range. Within 1.5 eV of the Fermi level it is lowest (0.39) at −0.35 eV."]}, "run_times": {"this_property": ["Our DFT code, r²SCAN single point with density of states (4 atoms, 448 k-points, 2,548-point k-mesh for the density of states): 34 s on 4 vCPUs (Intel Xeon)."]}}